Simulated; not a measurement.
{"formula": "Cs2UF6", "space_group": "P-3m1", "property": "magnetic ground state among collinear orders", "method": {"name": "r²SCAN+U (U = 1 eV on uranium)", "program": "our DFT code", "known_error": "On oxides and halides of Ce and uranium we have tested it on only two measured magnets, which are too few to give its error."}, "notes": ["The moments are spins alone, and a site's is that within a sphere whose radius is about 0.4 of its atom's shortest bond.", "The values with spin–orbit coupling rest on a further run, with no atom moved and the spins started along c. All the others leave it out. A small change in an actinide's spin doesn't show that the coupling matters little.", "The moments on uranium are the spins alone, without the orbital moment, which opposes the spin and is usually as large or larger. The real moments on uranium, and their order, may be quite different, or they may vanish.", "In our tests on UO₂, CeO₂ and CeF₃, the gap in r²SCAN+U was about 1 to 3 eV too narrow (against the measured gaps in Chen and Kaltsoyannis, J. Phys. Chem. C 126, 11426, 2022; Lukens et al., Chemical Science, 2023; and Itoh et al., Journal of Luminescence, 2009).", "With spin–orbit coupling a gap in r²SCAN+U is usually too narrow, so it needn't be nearer the real one than the gap without."], "caution": "Some of these results are doubtful; see the notes after them.", "structure": {"cell": {"a": 6.613, "c": 5}, "sites": [["Cs", "2d", "1/3", "2/3", 0.2998], ["U", "1a", 0, 0, 0], ["F", "6i", 0.1601, 0.8399, 0.762]], "relaxed_in": "r²SCAN+U (U = 1 eV on uranium)", "starting_structure": "a calculated one from the Alexandria database"}, "values": {"magnetic_order": "ferromagnetic", "kind_of_order_is_decided_in_this_method": false, "net_moment_μB_per_formula_unit": 2.0, "magnetisation_T": 0.12, "site_moments_μB": {"U": 1.66}, "with_spin_orbit": {"sizes_of_spin_moments_μB": {"U": 1.57}, "net_spin_moment_μB_per_formula_unit": 1.91}, "without_it_on_the_same_k_points": {"sizes_of_spin_moments_μB": {"U": 1.66}, "net_spin_moment_μB_per_formula_unit": 2.0}, "list_of_orders": [{"order": "spins opposed in all of the U–U pairs at 5.00 Å and 2/3 at 6.61 Å", "energy_meV_per_magnetic_atom": -0.1}, {"order": "spins opposed in all of the U–U pairs at 5.00 Å and none at 6.61 Å", "energy_meV_per_magnetic_atom": -0.1}, {"order": "spins opposed in none of the U–U pairs at 5.00 Å and 2/3 at 6.61 Å", "energy_meV_per_magnetic_atom": 0.0}, {"order": "parallel spins", "energy_meV_per_magnetic_atom": 0}]}, "ground_state": {"method": "r²SCAN+U", "program": "our DFT code", "energy_above_hull_meV_per_atom": 43}, "repeats": [{"of": "relaxation and ground state", "report": ["VASP relaxed Cs₂UF₆ again in r²SCAN+U, from our DFT code's structure and magnetic order, with VASP's own PAW files. Our DFT code's values are in brackets.", "It has space group P-3m1, with a = 6.621 Å (6.613 Å), c = 4.996 Å (5.000 Å), and no atom shifted by more than 0.005 Å within the cell.", "Formation energy: −3.588 eV per atom (−3.601).", "Volume: 21.07 Å³ per atom (21.04).", "Gap: 2.15 eV (2.15).", "Net moment: 2.00 μB per formula unit (2.00).", "Largest site moment: 1.70 μB (1.66).", "VASP's U acts within its atomic spheres, on other orbitals than our DFT code's, so the codes differ more than they would without a U. VASP's fitted energies for U and F were matched to our DFT code's results, so the formation energies agree partly by construction.", "The repeat ended in the magnetic order that it was started in.", "VASP can't search for the lowest filling of the f orbitals, so it was started from the one that our DFT code found, and kept that. Started from free atoms instead, it finds the same filling."], "run_times": {"this_calculation": ["The learned potential PET-OMat, finite-difference Hessian to precondition DFT's relaxation (9 atoms): 10 s on 4 vCPUs (AMD EPYC).", "VASP, r²SCAN+U relaxation (9 atoms, 288 k-points, spin-polarised, 3 steps): 12 min on 16 vCPUs (AMD EPYC).", "VASP, r²SCAN+U single point, 2 runs (9 atoms, 288 k-points, spin-polarised): 4.5 to 9.1 min each on 16 vCPUs (AMD EPYC).", "VASP, r²SCAN+U single point with band energies (9 atoms, 288 k-points, bands at 101 k-points, spin-polarised): 6.2 min on 16 vCPUs (AMD EPYC).", "Together these used 8.5 vCPU-hours."]}}], "notes_on_the_results": {"notes": ["By their coarse meshes of k-points, the list's energies can be several meV off.", "The lowest orders that were compared lie within 1 meV per magnetic atom of each other, so in this method the crystal would order only below about 10 K, if at all, unless other pairs of spins couple more strongly.", "The crystal lies 43 meV per atom above another structure of this formula, one built by analogy with a form of Rb₂UF₆, in space group Cmcm.", "The magnetic order is undecided, since the lowest states are too close to rank with confidence. One of them has opposed spins and no net moment, and the values are for another.", "No state is clearly lower than this one, of those found from five collinear starts. The list's distances and energies, per U, are from rougher runs with fewer k-points, on the structure relaxed from parallel spins. With the full k-points, and relaxed only where that promised a gain, the best other state lies 0.1 meV per U lower. That is so slight that parallel spins are shown by convention. The list leaves out the state without moments, which lies at +822.", "The electrons with a U may settle in several states, and this is the lowest that a search found in this cell."]}}